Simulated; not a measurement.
{"material": "In₀.₁₂₅Ga₀.₈₇₅N/In₀.₃₇₅Al₀.₆₂₅N on GaN(0001)", "family": "junctions of wurtzite nitrides and oxides", "design": {"substrate": "GaN", "face": "0001", "first": "In0.125Ga0.875N", "second": "In0.375Al0.625N"}, "junction": "In₀.₁₂₅Ga₀.₈₇₅N/In₀.₃₇₅Al₀.₆₂₅N on GaN(0001)", "substrate": "GaN", "face": "0001", "method": "VASP 6.6.1, with our DFT code for larger cells. Each layer is strained to the substrate's lattice and relaxed in r²SCAN+rVV10. Its band edges are HSE06's, plus the shift that spin–orbit coupling gives the valence edge in r²SCAN. In the first layer, the runs without and with the coupling were repeated with a tighter solver, and the shift is from those. A superlattice of the two, relaxed in r²SCAN, lines them up. An alloy's conduction edge is the centre of its lowest unfolded valley. For the second layer, our DFT code then relaxed the small cell and several random ones of 256 atoms in r²SCAN+rVV10, under the same strain, and calculated their levels in HSE06. The random cells' mean edges take the place of the small cell's. They are lined up with that cell by the mean potential at their atoms. The two programs' energies are matched at the small cell's highest filled and lowest empty levels, and our DFT code's unfolded weights are scaled to match VASP's in the small cell. The superlattice, the spin–orbit shift and the structures that are shown are the small cell's.", "check_against_measurements": {"summary": "Against ten measured wurtzite junctions, all with GaN or ZnO as one side, changes in the barrier for holes were worse than predicting none. That comes from ScAlN on GaN, which missed a second-hand value (Jin et al., 2020, as quoted by Lonergan et al., 2026) by 0.79 eV. Our DFT code gives the same barrier within 0.01, and the cause is unchecked. Scandium was left out of these rules after that was seen. The other nine missed by 0.07 on average, where their measured barriers average only 0.11 and none is over 0.25, so they miss the bar too. Of four barriers for electrons, two came out at about half the measured value, and one at over twice it. Larger barriers are unchecked, and the gaps weren't scored.", "properties": {"barrier for electrons": {"bar": "missed, with only four measured junctions against the six needed, which were 0.18 eV off on barriers that average 0.33", "least_change_taken_as_resolved": "0.35 eV"}, "barrier for holes": {"bar": "missed, with an error in a change of 0.25 eV, or 0.09 without one junction with scandium, where predicting no change has 0.17 and the bar is half of that", "least_change_taken_as_resolved": "0.35 eV"}}, "failed": {"barrier for holes, counting one junction with scandium, which was then left out of the family": "an error in a change of 0.25 eV, against a bar of 0.09 and 0.17 for predicting no change"}}, "limits": "The atoms are at rest and the interfaces abrupt. Each layer is taken as coherent and uniform, whether or not it could be grown so. This method's gaps are mostly too small, by up to about 0.3 eV in cubic III–V compounds, 0.5 in cubic II–VI ones and 0.9 in ZnO, so it can close a narrow gap that is really open. On this polar face the layers' polarisation gives them fields. The barriers are the steps at the interfaces, without those. In the second layer, the small cell lines indium up in a chain, which tends to lift and split its top valence levels. That is why the edges are from larger cells. The splitting and the structures that are shown, the superlattice's too, have the chain, and aren't the random alloy's. The random cells' standard errors are only from the scatter between them, and their edges aren't known to have converged with their size. In the second layer, the highest level of some random cells is a tail state with little of Γ's weight, and their band itself lies lower. The alloy of the first layer has only its small cell. An alloy's small cell can split its top valence bands without any strain, which lifts its valence edge. The small cell also mixes the valleys, so the conduction edge can lie 0.3 eV or more above the cell's lowest level, and is then uncertain by about 0.1. The line-up is the mean over two cuts of the alloy's cell, of which the first is shown. The check against measurements was made without the larger cells or the tighter solver, so it doesn't test those steps.", "definition": "A barrier is the step in energy that a carrier meets in passing from the first layer into the second, as the mean of the superlattice's two interfaces. For electrons it is the second layer's conduction edge less the first's, and for holes the first layer's valence edge less the second's.", "barriers_eV": {"HSE06": {"electrons": -0.092, "holes": 0.24}, "HSE06 with spin–orbit coupling": {"electrons": -0.092, "holes": 0.244}}, "alignment_as_calculated": "of type II, with electrons in the second layer and holes in the first, whose edges lie 2.64 eV apart, though its smaller barrier is near enough to zero for the method's error to change the type", "fields_along_0001_in_the_superlattices_layers_MV_per_cm": [-0.7, -1.4], "first_layer": {"material": "In0.125Ga0.875N", "cell": "one special quasirandom structure of 32 atoms", "unstrained_a_by_Vegards_law_A": 3.227, "mean_strain_in_plane_percent": -1.39, "strain_along_growth_axis_percent": 0.8, "mean_tensile_stress_in_plane_GPa": -6.1, "mean_bond_lengths_A": {"Ga–N": 1.944, "In–N": 2.089}, "band_gap_eV": {"HSE06": 2.729, "HSE06 with spin–orbit coupling": 2.73}, "HSE06_valleys_above_conduction_edge_eV": {"Γ": [0.0], "U": [2.35, 2.32, 2.35], "K": [3.23], "M": [3.54, 3.53, 3.54]}, "r2SCAN_splitting_of_top_two_valence_bands_by_strain_and_the_cells_low_symmetry_eV": 0.017, "structure_before_relaxing": {"cell_A": [[6.364, 0.0, 0.0], [-3.182, 5.511, 0.0], [0.0, 0.0, 10.585]], "symbols": ["In", "N", "Ga", "N", "Ga", "N", "Ga", "N", "Ga", "N", "In", "N", "Ga", "N", "Ga", "N", "Ga", "N", "Ga", "N", "Ga", "N", "Ga", "N", "Ga", "N", "Ga", "N", "Ga", "N", "Ga", "N"], "positions_A": [[0.0, 1.837, 1.323], [0.0, 1.837, 3.308], [1.591, 0.919, 3.969], [1.591, 0.919, 0.662], [0.0, 1.837, 6.616], [0.0, 1.837, 8.6], [1.591, 0.919, 9.262], [1.591, 0.919, 5.954], [-1.591, 4.593, 1.323], [-1.591, 4.593, 3.308], [0.0, 3.674, 3.969], [0.0, 3.674, 0.662], [-1.591, 4.593, 6.616], [-1.591, 4.593, 8.6], [0.0, 3.674, 9.262], [0.0, 3.674, 5.954], [3.182, 1.837, 1.323], [3.182, 1.837, 3.308], [4.773, 0.919, 3.969], [4.773, 0.919, 0.662], [3.182, 1.837, 6.616], [3.182, 1.837, 8.6], [4.773, 0.919, 9.262], [4.773, 0.919, 5.954], [1.591, 4.593, 1.323], [1.591, 4.593, 3.308], [3.182, 3.674, 3.969], [3.182, 3.674, 0.662], [1.591, 4.593, 6.616], [1.591, 4.593, 8.6], [3.182, 3.674, 9.262], [3.182, 3.674, 5.954]]}, "structure_after_relaxing": {"cell_A": [[6.364, 0.0, 0.0], [-3.182, 5.511, 0.0], [0.0, 0.0, 10.58]], "symbols": ["In", "N", "Ga", "N", "Ga", "N", "Ga", "N", "Ga", "N", "In", "N", "Ga", "N", "Ga", "N", "Ga", "N", "Ga", "N", "Ga", "N", "Ga", "N", "Ga", "N", "Ga", "N", "Ga", "N", "Ga", "N"], "positions_A": [[-0.0, 1.828, 1.326], [-0.0, 1.738, 3.425], [1.599, 0.904, 4.005], [1.693, 0.876, 0.579], [0.0, 1.809, 6.657], [0.0, 1.827, 8.619], [1.611, 0.916, 9.232], [1.597, 0.903, 5.971], [-1.595, 4.608, 1.275], [-1.681, 4.654, 3.225], [0.0, 3.714, 4.041], [0.0, 3.783, 0.592], [-1.615, 4.591, 6.662], [-1.61, 4.591, 8.602], [-0.0, 3.689, 9.224], [-0.0, 3.672, 6.148], [3.182, 1.829, 1.317], [3.182, 1.833, 3.306], [4.765, 0.904, 4.005], [4.671, 0.876, 0.579], [3.182, 1.84, 6.606], [3.182, 1.848, 8.557], [4.753, 0.916, 9.232], [4.767, 0.903, 5.971], [1.595, 4.608, 1.275], [1.681, 4.654, 3.225], [3.182, 3.686, 3.942], [3.182, 3.664, 0.644], [1.615, 4.591, 6.662], [1.61, 4.591, 8.602], [3.182, 3.664, 9.265], [3.182, 3.675, 5.924]]}}, "second_layer": {"material": "In0.375Al0.625N", "cell": "one special quasirandom structure of 32 atoms, and 12 random cells of 256 for its edges", "unstrained_a_by_Vegards_law_A": 3.267, "mean_strain_in_plane_percent": -2.6, "strain_along_growth_axis_percent": 2.07, "mean_tensile_stress_in_plane_GPa": -9.8, "mean_bond_lengths_A": {"Al–N": 1.901, "In–N": 2.098}, "band_gap_eV": {"HSE06": 2.877, "HSE06 with spin–orbit coupling": 2.882}, "standard_errors_of_the_random_cells_mean_eV": {"valence_edge": 0.026, "conduction_edge": 0.007, "gap": 0.031}, "small_cells_HSE06_valleys_above_its_own_conduction_edge_eV": {"Γ": [0.0], "U": [2.12, 2.1, 2.11], "K": [2.55], "M": [2.95, 2.96, 3.04]}, "small_cells_r2SCAN_splitting_of_top_two_valence_bands_by_strain_and_its_low_symmetry_eV": 0.041, "small_cells_own_highest_level_above_the_valence_edge_eV": 0.135, "structure_before_relaxing": {"cell_A": [[6.364, 0.0, 0.0], [-3.182, 5.511, 0.0], [0.0, 0.0, 10.665]], "symbols": ["In", "N", "Al", "N", "Al", "N", "In", "N", "Al", "N", "In", "N", "Al", "N", "Al", "N", "Al", "N", "Al", "N", "Al", "N", "In", "N", "Al", "N", "Al", "N", "In", "N", "In", "N"], "positions_A": [[0.0, 1.837, 1.333], [0.0, 1.837, 3.333], [1.591, 0.919, 4.0], [1.591, 0.919, 0.667], [0.0, 1.837, 6.666], [0.0, 1.837, 8.666], [1.591, 0.919, 9.332], [1.591, 0.919, 5.999], [-1.591, 4.593, 1.333], [-1.591, 4.593, 3.333], [0.0, 3.674, 4.0], [0.0, 3.674, 0.667], [-1.591, 4.593, 6.666], [-1.591, 4.593, 8.666], [0.0, 3.674, 9.332], [0.0, 3.674, 5.999], [3.182, 1.837, 1.333], [3.182, 1.837, 3.333], [4.773, 0.919, 4.0], [4.773, 0.919, 0.667], [3.182, 1.837, 6.666], [3.182, 1.837, 8.666], [4.773, 0.919, 9.332], [4.773, 0.919, 5.999], [1.591, 4.593, 1.333], [1.591, 4.593, 3.333], [3.182, 3.674, 4.0], [3.182, 3.674, 0.667], [1.591, 4.593, 6.666], [1.591, 4.593, 8.666], [3.182, 3.674, 9.332], [3.182, 3.674, 5.999]]}, "structure_after_relaxing": {"cell_A": [[6.364, 0.0, 0.0], [-3.182, 5.511, 0.0], [0.0, 0.0, 10.716]], "symbols": ["In", "N", "Al", "N", "Al", "N", "In", "N", "Al", "N", "In", "N", "Al", "N", "Al", "N", "Al", "N", "Al", "N", "Al", "N", "In", "N", "Al", "N", "Al", "N", "In", "N", "In", "N"], "positions_A": [[0.008, 1.855, 1.42], [0.012, 1.689, 3.514], [1.591, 0.891, 4.064], [1.73, 0.857, 0.769], [-0.011, 1.829, 6.64], [-0.012, 1.976, 8.561], [1.614, 0.923, 9.341], [1.591, 0.894, 5.998], [-1.586, 4.609, 1.392], [-1.698, 4.679, 3.277], [-0.011, 3.7, 4.064], [-0.028, 3.817, 0.605], [-1.595, 4.57, 6.647], [-1.496, 4.513, 8.54], [-0.036, 3.678, 9.337], [-0.107, 3.606, 6.138], [3.167, 1.819, 1.497], [3.17, 1.823, 3.412], [4.774, 0.91, 4.026], [4.624, 0.866, 0.835], [3.201, 1.847, 6.518], [3.184, 1.871, 8.37], [4.736, 0.965, 9.425], [4.786, 1.03, 5.917], [1.562, 4.599, 1.389], [1.7, 4.663, 3.299], [3.199, 3.689, 3.95], [3.177, 3.654, 0.922], [1.639, 4.585, 6.715], [1.485, 4.517, 8.807], [3.218, 3.635, 9.487], [3.321, 3.622, 5.854]]}}, "superlattice_before_relaxing": {"cell_A": [[6.364, 0.0, 0.0], [-3.182, 5.511, 0.0], [0.0, 0.0, 31.943]], "symbols": ["In", "N", "Ga", "N", "Ga", "N", "Ga", "N", "Ga", "N", "In", "N", "Ga", "N", "Ga", "N", "Ga", "N", "Ga", "N", "Ga", "N", "Ga", "N", "Ga", "N", "Ga", "N", "Ga", "N", "Ga", "N", "In", "N", "Ga", "N", "Ga", "N", "In", "N", "Ga", "N", "Ga", "N", "Ga", "N", "Ga", "N", "In", "N", "Al", "N", "Al", "N", "In", "N", "Al", "N", "In", "N", "Al", "N", "Al", "N", "Al", "N", "Al", "N", "Al", "N", "In", "N", "Al", "N", "Al", "N", "In", "N", "In", "N", "In", "N", "Al", "N", "Al", "N", "In", "N", "Al", "N", "Al", "N", "Al", "N", "Al", "N"], "positions_A": [[0.0, 1.828, 1.326], [0.0, 1.738, 3.425], [1.599, 0.904, 4.005], [1.693, 0.876, 0.579], [0.0, 1.809, 6.657], [0.0, 1.827, 8.619], [1.611, 0.916, 9.232], [1.597, 0.903, 5.971], [-1.595, 4.608, 1.275], [-1.681, 4.654, 3.225], [0.0, 3.714, 4.041], [0.0, 3.783, 0.592], [-1.615, 4.591, 6.662], [-1.61, 4.591, 8.602], [-0.0, 3.689, 9.224], [0.0, 3.672, 6.148], [3.182, 1.829, 1.317], [3.182, 1.833, 3.306], [4.765, 0.904, 4.005], [4.671, 0.876, 0.579], [3.182, 1.84, 6.606], [3.182, 1.848, 8.557], [4.753, 0.916, 9.232], [4.767, 0.903, 5.971], [1.595, 4.608, 1.275], [1.681, 4.654, 3.225], [3.182, 3.686, 3.942], [3.182, 3.664, 0.644], [1.615, 4.591, 6.662], [1.61, 4.591, 8.602], [3.182, 3.664, 9.265], [3.182, 3.675, 5.924], [0.0, 1.828, 11.906], [0.0, 1.738, 14.004], [1.599, 0.904, 14.584], [1.693, 0.876, 11.159], [-1.595, 4.608, 11.855], [-1.681, 4.654, 13.805], [0.0, 3.714, 14.621], [0.0, 3.783, 11.172], [3.182, 1.829, 11.897], [3.182, 1.833, 13.885], [4.765, 0.904, 14.584], [4.671, 0.876, 11.159], [1.595, 4.608, 11.855], [1.681, 4.654, 13.805], [3.182, 3.686, 14.522], [3.182, 3.664, 11.223], [0.008, 1.855, 17.29], [0.012, 1.689, 19.384], [1.591, 0.891, 19.934], [1.73, 0.857, 16.639], [-0.011, 1.829, 22.51], [-0.012, 1.976, 24.43], [1.614, 0.923, 25.21], [1.591, 0.894, 21.868], [-1.586, 4.609, 17.262], [-1.698, 4.679, 19.146], [-0.011, 3.7, 19.933], [-0.028, 3.817, 16.474], [-1.595, 4.57, 22.517], [-1.496, 4.513, 24.41], [-0.036, 3.678, 25.207], [-0.107, 3.606, 22.007], [3.167, 1.819, 17.367], [3.17, 1.823, 19.282], [4.774, 0.91, 19.895], [4.624, 0.866, 16.705], [3.201, 1.847, 22.388], [3.184, 1.871, 24.239], [4.736, 0.965, 25.295], [4.786, 1.03, 21.786], [1.562, 4.599, 17.259], [1.7, 4.663, 19.168], [3.199, 3.689, 19.82], [3.177, 3.654, 16.792], [1.639, 4.585, 22.584], [1.485, 4.517, 24.676], [3.218, 3.635, 25.357], [3.321, 3.622, 21.724], [0.008, 1.855, 28.006], [0.012, 1.689, 30.099], [1.591, 0.891, 30.649], [1.73, 0.857, 27.354], [-1.586, 4.609, 27.978], [-1.698, 4.679, 29.862], [-0.011, 3.7, 30.649], [-0.028, 3.817, 27.19], [3.167, 1.819, 28.082], [3.17, 1.823, 29.998], [4.774, 0.91, 30.611], [4.624, 0.866, 27.42], [1.562, 4.599, 27.974], [1.7, 4.663, 29.884], [3.199, 3.689, 30.535], [3.177, 3.654, 27.507]]}, "superlattice_after_relaxing": {"cell_A": [[6.364, 0.0, 0.0], [-3.182, 5.511, 0.0], [0.0, 0.0, 31.943]], "symbols": ["In", "N", "Ga", "N", "Ga", "N", "Ga", "N", "Ga", "N", "In", "N", "Ga", "N", "Ga", "N", "Ga", "N", "Ga", "N", "Ga", "N", "Ga", "N", "Ga", "N", "Ga", "N", "Ga", "N", "Ga", "N", "In", "N", "Ga", "N", "Ga", "N", "In", "N", "Ga", "N", "Ga", "N", "Ga", "N", "Ga", "N", "In", "N", "Al", "N", "Al", "N", "In", "N", "Al", "N", "In", "N", "Al", "N", "Al", "N", "Al", "N", "Al", "N", "Al", "N", "In", "N", "Al", "N", "Al", "N", "In", "N", "In", "N", "In", "N", "Al", "N", "Al", "N", "In", "N", "Al", "N", "Al", "N", "Al", "N", "Al", "N"], "positions_A": [[-0.024, 1.736, 1.325], [-0.014, 1.723, 3.43], [1.588, 0.906, 4.022], [1.684, 0.828, 0.519], [-0.007, 1.811, 6.675], [-0.001, 1.826, 8.642], [1.607, 0.914, 9.266], [1.591, 0.903, 5.99], [-1.648, 4.594, 1.319], [-1.716, 4.655, 3.26], [-0.013, 3.707, 4.02], [-0.021, 3.751, 0.829], [-1.616, 4.587, 6.681], [-1.607, 4.59, 8.627], [0.0, 3.684, 9.259], [-0.006, 3.669, 6.144], [3.162, 1.813, 1.264], [3.168, 1.829, 3.282], [4.75, 0.906, 4.022], [4.636, 0.826, 0.511], [3.175, 1.833, 6.64], [3.181, 1.842, 8.593], [4.757, 0.913, 9.265], [4.757, 0.903, 5.99], [1.609, 4.593, 1.317], [1.689, 4.655, 3.258], [3.169, 3.671, 3.978], [3.162, 3.656, 0.537], [1.604, 4.587, 6.68], [1.607, 4.59, 8.626], [3.182, 3.664, 9.288], [3.175, 3.665, 5.956], [0.005, 1.831, 11.98], [0.014, 1.749, 14.1], [1.643, 0.902, 14.611], [1.691, 0.878, 11.201], [-1.591, 4.605, 11.891], [-1.672, 4.649, 13.844], [0.016, 3.744, 14.688], [0.007, 3.778, 11.212], [3.19, 1.836, 11.922], [3.198, 1.852, 13.904], [4.753, 0.901, 14.619], [4.685, 0.877, 11.2], [1.606, 4.604, 11.891], [1.702, 4.65, 13.844], [3.197, 3.688, 14.596], [3.189, 3.667, 11.247], [0.028, 1.776, 17.259], [0.032, 1.705, 19.36], [1.61, 0.917, 19.903], [1.764, 0.835, 16.552], [0.0, 1.851, 22.468], [-0.006, 1.99, 24.394], [1.608, 0.931, 25.197], [1.606, 0.913, 21.837], [-1.593, 4.621, 17.271], [-1.711, 4.707, 19.142], [0.011, 3.727, 19.852], [0.025, 3.822, 16.81], [-1.58, 4.585, 22.477], [-1.489, 4.527, 24.375], [-0.036, 3.688, 25.174], [-0.099, 3.623, 21.945], [3.201, 1.825, 17.252], [3.198, 1.844, 19.203], [4.797, 0.94, 19.879], [4.647, 0.835, 16.567], [3.208, 1.858, 22.378], [3.182, 1.873, 24.228], [4.746, 0.976, 25.266], [4.791, 1.051, 21.766], [1.64, 4.619, 17.287], [1.758, 4.699, 19.175], [3.222, 3.699, 19.819], [3.203, 3.672, 16.62], [1.639, 4.599, 22.546], [1.484, 4.529, 24.644], [3.221, 3.65, 25.317], [3.329, 3.627, 21.714], [-0.017, 1.866, 28.014], [-0.024, 1.692, 30.128], [1.592, 0.884, 30.584], [1.703, 0.86, 27.351], [-1.606, 4.602, 27.957], [-1.725, 4.654, 29.851], [-0.025, 3.718, 30.675], [-0.048, 3.816, 27.162], [3.152, 1.83, 28.043], [3.152, 1.834, 29.952], [4.721, 0.881, 30.571], [4.612, 0.87, 27.394], [1.544, 4.596, 27.934], [1.672, 4.647, 29.836], [3.155, 3.683, 30.526], [3.161, 3.659, 27.466]]}, "run_times": ["r²SCAN+rVV10 relaxation of the 32-atom cell in our DFT code (32 atoms): 16 s on 16 vCPUs (AMD EPYC).", "HSE06 levels of the 32-atom cell in our DFT code (32 atoms): 35 s on 16 vCPUs (Intel Xeon).", "r²SCAN+rVV10 relaxation of a random cell of 256 atoms in our DFT code, 12 runs (256 atoms): 134 to 460 s each on 32 vCPUs (AMD EPYC, Intel Xeon).", "HSE06 levels of a random cell of 256 atoms in our DFT code, 6 runs (256 atoms): 118 to 379 s each on 32 vCPUs (Intel Xeon).", "HSE06 levels of a random cell of 256 atoms in our DFT code, 6 runs (256 atoms): 13 to 16 s each on one H100."]}